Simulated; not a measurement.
{"formula": "AlCr3VTe8", "space_group": "R3m", "property": "magnetic ground state among collinear orders", "method": {"name": "r²SCAN+rVV10", "program": "dft", "known_error": "On metals of V to Ni other than oxides and halides in our tests, it told rightly whether a magnet has a net moment or is an antiferromagnet in 82 of 96, made strong magnets' net moments 14% too large on average, and gave moments to 13 of 22 that have no magnetic order. Its competing phases and elements may have used one too. Put on one zero, their energies agreed within 0.13 meV per atom in nine of ten, but about one magnetic run in fifty ended in another state."}, "notes": ["The moments are spins alone, and a site's is that within a sphere whose radius is about 0.4 of its atom's shortest bond.", "A label such as Te1 counts that element's sites, in the structure's order.", "The values with spin–orbit coupling rest on a further run, with no atom moved and the spins started along c. All the others leave it out.", "The polarisation is averaged over about 0.1 eV.", "Moments that are too large can reverse the polarisation's sign, as they do in iron.", "In our tests, without rVV10, r²SCAN made most magnetic metals' net moments too large, a few by over half. A weak moment can be several times too large, and even a large one may not be real."], "caution": "Some of these results are doubtful; see the notes after them.", "structure": {"cell": {"a": 7.94, "c": 19.205}, "sites": [["Al", "3a", 0, 0, 0], ["Cr", "9b", 0.1572, 0.8428, 0.4584], ["V", "3a", 0, 0, 0.6057], ["Te", "3a", 0, 0, 0.3751], ["Te", "3a", 0, 0, 0.864], ["Te", "9b", 0.1514, 0.8486, 0.7074], ["Te", "9b", 0.165, 0.835, 0.2031]], "relaxed_in": "r²SCAN+rVV10", "starting_structure": "a calculated one, made by putting other elements into a structure from the Materials Project or the Crystallography Open Database and relaxing it with the learned potential PET-OMat"}, "values": {"magnetic_order": "ferromagnetic", "kind_of_order_is_decided_in_this_method": true, "net_moment_μB_per_formula_unit": 10.0, "magnetisation_T": 0.33, "site_moments_μB": {"Al": 0.03, "Cr": 3.08, "V": 1.98, "Te1": -0.22, "Te2": -0.12, "Te3": -0.14, "Te4": -0.21}, "spin_polarisation_at_fermi_level_percent": 90, "with_spin_orbit": {"sizes_of_spin_moments_μB": {"Cr": 3.09, "V": 2.01, "Te": 0.17}, "net_spin_moment_μB_per_formula_unit": 10.19}, "without_it_on_the_same_k_points": {"sizes_of_spin_moments_μB": {"Cr": 3.09, "V": 1.98, "Te": 0.17}, "net_spin_moment_μB_per_formula_unit": 10.02}, "list_of_orders": [{"order": "parallel spins", "energy_meV_per_magnetic_atom": 0}, {"order": "spins opposed in none of the Cr–V pairs at 3.56 Å, none of the Cr–Cr pairs at 4.19 Å and all of the Cr–V pairs at 4.32 Å", "energy_meV_per_magnetic_atom": 29}, {"order": "spins opposed in none of the Cr–V pairs at 3.56 Å, 2/3 of the Cr–Cr pairs at 4.19 Å and 1/3 of the Cr–V pairs at 4.32 Å", "energy_meV_per_magnetic_atom": 29}, {"order": "spins opposed in all of the Cr–V pairs at 3.56 Å, none of the Cr–Cr pairs at 4.19 Å and none of the Cr–V pairs at 4.32 Å", "energy_meV_per_magnetic_atom": 68}, {"order": "Cr opposed to V (spins opposed in all of the Cr–V pairs at 3.56 Å, none of the Cr–Cr pairs at 4.19 Å and all of the Cr–V pairs at 4.32 Å) (1.5 μB on V)", "energy_meV_per_magnetic_atom": 94}]}, "ground_state": {"method": "r²SCAN+rVV10", "program": "dft", "energy_above_hull_meV_per_atom": 30}, "notes_on_the_results": {"notes": ["By their coarse meshes of k-points, the list's energies can be several meV off.", "This is the lowest state found from nine collinear starts. The list's distances and energies, per Cr or V atom, are from rougher runs with fewer k-points, on the structure relaxed from parallel spins. With the two compared states relaxed and with the full k-points, the best other state lies 26 meV per Cr or V atom higher. The list leaves out further states, from +45 up.", "The V ions lie on a symmetry axis and, by a rough count from the net moment, may have their d level partly filled, and no run started from a Jahn–Teller distortion that alternates from ion to ion. So r²SCAN+rVV10 could have missed a gap that needs such a distortion, or an order of the orbitals or charges.", "The minority spin has a gap of 0.26 eV, with the Fermi level within 0.05 eV of its lower edge.", "Spin–orbit coupling takes the ground state's density of states at the Fermi level from 0.18 to 0.23 per eV per atom."]}}